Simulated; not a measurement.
{"formula": "Ba2Au4In3Sb", "space_group": "P-4m2", "property": "Mössbauer parameters", "of": {"nucleus": "197Au"}, "method": {"name": "r²SCAN", "program": "dft", "known_error": "Those of linear gold(I) were 11 to 38% too small, and those of square-planar gold(III) up to 1.9 mm/s off, most of all where the measured one is near zero."}, "notes": ["Spin–orbit coupling is left out, which can move the gradients at and beside Au, In and Sb. In our tests it moved some heavy elements' by next to nothing, and Bi's in Bi₂Se₃ by over half.", "The line was fitted to shifts from −1.47 to +2.45 mm/s, so one outside that range may be further off."], "caution": "Some of these results are doubtful; see the notes after them.", "structure": {"cell": {"a": 4.961, "c": 10.824}, "sites": [["Ba", "2g", 0, 0.5, 0.2466], ["Au", "1a", 0, 0, 0], ["Au", "1b", 0.5, 0.5, 0], ["Au", "2g", 0, 0.5, 0.6321], ["In", "1c", 0.5, 0.5, 0.5], ["In", "2g", 0, 0.5, 0.8847], ["Sb", "1d", 0, 0, 0.5]], "relaxed_in": "r²SCAN", "starting_structure": "a calculated one from the Alexandria database"}, "values": {"sites": {"Au1": {"isomer_shift_mm_per_s": null, "quadrupole_splitting_mm_per_s": 1.51, "Vzz_1e21_V_per_m2": 14.3, "asymmetry": 0, "Vzz_axis": "along c"}, "Au2": {"isomer_shift_mm_per_s": null, "quadrupole_splitting_mm_per_s": 1.66, "Vzz_1e21_V_per_m2": 15.7, "asymmetry": 0, "Vzz_axis": "along c"}, "Au3": {"isomer_shift_mm_per_s": null, "quadrupole_splitting_mm_per_s": 0.48, "Vzz_1e21_V_per_m2": 4.28, "asymmetry": 0.57, "Vzz_axis": "at right angles to c"}}}, "ground_state": {"method": "r²SCAN", "program": "dft", "energy_above_hull_meV_per_atom": 89, "magnetic_order": "none"}, "notes_on_the_results": {"notes": ["The parameters are for atoms at rest. Velocities are for the γ ray of 77.3 keV. The splitting has the sign of eQVzz, for the ground level's tabulated quadrupole moment Q of +547 mb (Stone, IAEA, INDC(NDS)-0833, 2021). A site's number counts its element's sites in the structure's order.", "At Au1 the isomer shift comes out as +4.36 mm/s.", "At Au1, a coarser mesh of k-points changes the quadrupole splitting by 0.08 mm/s.", "At Au2 the isomer shift comes out as +4.29 mm/s.", "At Au3 the isomer shift comes out as +3.21 mm/s.", "By Löwdin's projections in the DFT code, Au1's d orbitals hold 9.67 electrons, and dxy + dx²−y² − (dxz + dyz)/2 − dz² is −0.02, with z along the axis of Vzz; Au2's d orbitals hold 9.68 electrons, and dxy + dx²−y² − (dxz + dyz)/2 − dz² is −0.02, with z along the axis of Vzz; Au3's d orbitals hold 9.64 electrons, and dxy + dx²−y² − (dxz + dyz)/2 − dz² is +0.01, with z along the axis of Vzz. These counts move charge from anions to cations, so they compare only between sites with like neighbours, and to about 0.03 electron. A positive imbalance makes Vzz more positive, but uneven p orbitals, which aren't counted, often outweigh it.", "The isomer shift is against a source in Pt, from the density at the nucleus by a straight line that is fitted to the measured shifts of 12 sites. It misses those by nearly a fifth of their range, so the shift isn't given as a value."]}, "run_times": {"this_property": ["r²SCAN single point with electric field gradients (10 atoms, 1,440 k-points): 3.5 min on 4 vCPUs (Intel Xeon).", "r²SCAN single point with electric field gradients on a coarser k-mesh as a check (10 atoms, 648 k-points): 56 s on 4 vCPUs (Intel Xeon).", "r²SCAN single point (10 atoms, 384 k-points): 50 s on 4 vCPUs (AMD EPYC).", "Together these used 21 vCPU-minutes."]}}